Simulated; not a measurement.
{"formula": "Fe3Si", "space_group": "Fm-3m", "property": "sound speeds, the Debye temperature, and rough estimates of the thermal conductivity", "method": {"name": "Christoffel's equation for sound, starting from the crystal as relaxed in PBEsol", "program": "dft", "run_in": "PBEsol", "by_quantity": ["Debye temperature, longitudinal speed of sound, transverse speed of sound: PBEsol, from the elastic constants"], "in_general": "The elastic constants, from strained cells in the ground state's own method, give the speeds and the Debye temperature. Cahill's model gives the conductivity of a glass, and Slack's formula a rough one for the crystal, with no scattering calculated and the anharmonicity guessed from Poisson's ratio. In our test on 51 measured crystals, with r²SCAN's elastic constants, Slack's was typically off by a factor of 2.6, either way. The ground state's own program gives the stresses. Our own scripts fit the elastic constants to them, and apply the published formulas."}, "structure": {"cell": {"a": 5.528}, "sites": [["Fe", "4a", 0, 0, 0], ["Fe", "8c", 0.25, 0.25, 0.25], ["Si", "4b", 0.5, 0.5, 0.5]], "relaxed_in": "PBEsol", "starting_structure": "a measured one from the Crystallography Open Database"}, "values": {"longitudinal_sound_speed_of_a_polycrystal_in_km/s": 6.9, "shear_sound_speed_of_a_polycrystal_in_km/s": 3.81, "Debye_mean_of_the_sound_speeds_in_km/s": 4.17, "highest_sound_speed_in_any_direction_in_km/s": 7.51, "lowest_sound_speed_in_any_direction_in_km/s": 2.88, "acoustic_impedance_of_a_polycrystal_in_MRayl": 53.1, "Debye_temperature_from_the_elastic_constants_in_K": 567, "least_lattice_thermal_conductivity_at_300_K_by_Cahill's_model_in_W/(m_K)": 1.34, "lattice_thermal_conductivity_at_300_K_by_Slack's_formula_in_W/(m_K)": null}, "notes_on_the_results": {"notes": ["Sound, from the elastic constants by the DFT code's PBEsol: in a polycrystal 6.90 km/s lengthwise and 3.81 in shear, from a bulk modulus of 218 GPa, a shear modulus of 111 GPa and a density of 7.69 g/cm³. Its acoustic impedance is 53.1 MRayl.", "The three waves' speeds in km/s are 6.28, 4.59 and 4.59 along a. Over all directions they range from 2.88 to 7.51.", "Debye temperature: 567 K, from a mean speed of 4.17 km/s, which is over the single crystal's directions and weights the slowest waves most.", "Cahill's model gives 1.34 W/(m K) at 300 K for the conductivity that its lattice would have as a glass, which is roughly the least that it could have.", "In PBEsol it is a metal, whose electrons carry and scatter heat, so Slack's estimate is left out."]}, "run_times": {"this_calculation": ["PBEsol relaxation in a fixed cell for the elastic constants, 3 runs (4 atoms, 19×19×19 k-mesh, spin-polarised): from 4 s (1 step) to 77 s (3 steps) on 16 vCPUs, summing to 2.1 min."]}}